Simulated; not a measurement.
{"title": "Si dissolved in orthorhombic MoN", "series": ["Guests in orthorhombic MoN, between the sites", "Guests in orthorhombic MoN, on the Mo site", "Guests in orthorhombic MoN, on the N site", "Si in conducting nitrides, between the sites", "Si in conducting nitrides, on a metal's site", "Si in conducting nitrides, on a non-metal's site"], "method": "Plane-wave PAW DFT in our DFT code, in a neutral periodic cell of the ideal crystal, of fixed size, at 0 K, with no zero-point energy or spin–orbit coupling. The learned potentials PET-MAD-S 1.6 and PET-OMat-S 1.0 proposed starting structures, and give none of the values. r²SCAN relaxed them with quicker settings: a 2×2×2 k-mesh, a smearing of 0.2 eV, coarser grids, larger cores for a host's late metals, and plane waves that fade out around 390 eV. r²SCAN's energies are single points at those structures, on a 7×7×6 mesh (interpolated from a coarser one) with that cutoff at 510 eV and a search for lower electronic and magnetic states, and are extrapolated from a smearing of 0.1 eV to none. PBEsol, RPBE and optB86b-vdW gave single points on the coarse mesh, with spin only where r²SCAN has moments and with those structures stretched to each one's own lattice, and take r²SCAN's correction for the mesh.", "definitions": "A solution energy is that of putting one guest atom in the crystal, and is positive where that costs energy. The guest comes from diamond-cubic Si. A removed host atom goes to a reservoir at either of two limits. Each is where the host meets that pure element (body-centred cubic Mo; N₂ gas) or, if that comes first, where the other element's vacancies cost nothing. Each method has its own limits, which are named as in r²SCAN. These are outer bounds, which ignore antisites, the host's other compounds and any that the guest would form. A relaxation volume is by how much the defect would swell the crystal at a fixed shape (which the bulk modulus also assumes), from the cell's pressure. The strain energy is roughly what that swelling would take off the solution energy, and hasn't been taken off. A route's highest saddle includes the making of any vacancy, and so is its activation energy in equilibrium, along its easiest direction. Routes and sites that aren't listed aren't compared, and may be lower.", "known_errors": "These solution energies haven't been checked against measurements. Interstitials' barriers in compounds haven't been checked against measurements. In compounds, activation energies were on average 51% off the measured ones, and 9 of 10 were too high. That misses our mark for the values. In tests, a final mesh 1.6 times as dense moved 9 solution energies by 0.03 eV on average (0.9% of their size, and 0.06 eV at most). Cells of twice the size moved 15 solution energies by 0.05 eV on average (1.4% of their size, and 0.19 eV at most). VASP in our DFT code's place moved 9 solution energies by 0.01 eV on average (0.3% of their size, and 0.03 eV at most).", "doubts": ["Some of these results are doubtful; see the notes after them."], "host": {"name": "orthorhombic MoN", "structure": "MnP type, a distortion of the NiAs stacking, as a model of the hexagonal δ phase, which is unstable at 0 K in r²SCAN", "space_group": "Pnma (62)", "r²SCAN lattice constants, Å": [5.619, 2.854, 5.016], "r²SCAN bulk modulus, GPa": 355, "supercell": "96 sites, at least 10.24 Å from their images", "formation energy, eV per atom": {"r²SCAN": -0.51, "PBEsol": -0.61, "RPBE": -0.22, "optB86b-vdW": -0.59}, "r²SCAN mean Bader charges, e": {"Mo": 1.48, "N": -1.48}, "r²SCAN chemical potentials, in eV from the pure elements'": {"Mo-rich": {"Mo": 0.0, "N": -1.03}, "N-rich": {"Mo": -1.03, "N": 0.0}}}, "sites": {"on the Mo site": {"solution energy, eV": {"against pure Mo": {"r²SCAN": 1.91, "PBEsol": 1.59, "RPBE": 1.7, "optB86b-vdW": 1.77}, "Mo-rich": {"r²SCAN": 1.91, "PBEsol": 1.59, "RPBE": 1.7, "optB86b-vdW": 1.77}, "N-rich": {"r²SCAN": 0.89, "PBEsol": 0.52, "RPBE": 1.26, "optB86b-vdW": 0.7}}, "agreement": "r²SCAN, PBEsol, RPBE and optB86b-vdW put its value against pure Mo from 1.59 to 1.91 eV, a spread of 17% of r²SCAN's value.", "in r²SCAN": {"guest's nearest atoms' distances, Å": {"N": [1.92, 1.95, 1.96, 1.97, 1.99, 1.99]}, "guest's Bader charge, e": 3.03, "guest's Bader volume, Å³": 3.4, "guest's moment, μB": 0.0, "relaxation volume, Å³": -3.2, "those distances in the perfect crystal, Å": {"N": [2.15, 2.18, 2.18, 2.18, 2.18, 2.22], "Mo": [2.65, 2.65]}, "guest's distance from the site, Å": 0.11, "largest move of a host atom, Å": 0.34, "strain energy of the fixed cell, eV": 0.01, "atoms around the guest (x y z from it, Å)": "N 1.18 0.00 1.52; N 1.14 1.35 -0.82; N 1.17 -1.36 -0.80; N -1.20 -0.01 -1.56; N -1.27 -1.33 0.76; N -1.28 1.33 0.76; Mo 2.76 0.04 -0.16; Mo -2.79 -0.05 -0.14; Mo 0.01 1.57 2.45; Mo 0.00 -1.58 2.46; Mo -0.02 2.95 0.12; Mo -0.02 -2.96 0.11; Mo 0.02 -1.36 -2.68; Mo 0.00 1.38 -2.70"}}, "on the N site": {"solution energy, eV": {"against pure N": {"r²SCAN": 4.4, "PBEsol": 4.19, "RPBE": 3.39, "optB86b-vdW": 4.23}, "Mo-rich": {"r²SCAN": 3.37, "PBEsol": 2.98, "RPBE": 2.95, "optB86b-vdW": 3.04}, "N-rich": {"r²SCAN": 4.4, "PBEsol": 4.05, "RPBE": 3.39, "optB86b-vdW": 4.12}}, "agreement": "r²SCAN, PBEsol, RPBE and optB86b-vdW put its value against pure N from 3.39 to 4.40 eV, a spread of 23% of r²SCAN's value.", "in r²SCAN": {"guest's nearest atoms' distances, Å": {"Mo": [2.29, 2.32, 2.33, 2.34, 2.34, 2.35], "N": [2.87, 2.9, 2.91, 2.91, 2.95, 2.97]}, "guest's Bader charge, e": -0.18, "guest's Bader volume, Å³": 11.7, "guest's moment, μB": 0.0, "relaxation volume, Å³": 10.9, "those distances in the perfect crystal, Å": {"Mo": [2.15, 2.18, 2.18, 2.18, 2.18, 2.22]}, "guest's distance from the site, Å": 0.01, "largest move of a host atom, Å": 0.18, "strain energy of the fixed cell, eV": 0.14, "atoms around the guest (x y z from it, Å)": "Mo 1.57 -0.07 1.66; Mo -1.38 1.54 -1.05; Mo -1.38 -1.53 -1.08; Mo 1.56 1.58 -0.74; Mo 1.55 -1.58 -0.75; Mo -1.34 -0.03 1.93; N -0.01 -2.87 0.02; N -0.01 2.90 0.02; N 0.15 1.43 2.53; N 0.16 1.47 -2.51; N 0.16 -1.42 2.58; N 0.14 -1.48 -2.57; N -2.63 1.44 0.82; N -2.68 -1.43 0.85; N 2.80 0.00 -1.69; N -2.80 0.00 -1.72; N 2.97 1.42 0.83; N 3.01 -1.43 0.82; Mo -1.30 0.03 -3.23"}}, "added, as an interstitial": {"solution energy, eV": {"r²SCAN": 6.41, "PBEsol": 6.23, "RPBE": 6.13, "optB86b-vdW": 6.3}, "agreement": "r²SCAN, PBEsol, RPBE and optB86b-vdW put it from 6.13 to 6.41 eV, a spread of 4% of r²SCAN's value.", "in r²SCAN": {"form": "The guest lies off the sites, 1.64 Å from the nearest.", "guest's nearest atoms' distances, Å": {"N": [1.78, 1.79, 1.8]}, "guest's Bader charge, e": 2.19, "guest's Bader volume, Å³": 4.6, "guest's moment, μB": 0.0, "relaxation volume, Å³": 14.1, "atoms around the guest (x y z from it, Å)": "N -0.28 -0.04 1.76; N 0.10 1.52 -0.94; N 0.11 -1.57 -0.88; Mo -1.56 -0.06 -1.73; Mo 1.46 1.56 0.96; Mo -1.57 1.59 0.77; Mo 1.47 -1.58 0.99; Mo -1.55 -1.65 0.76; Mo 1.45 -0.06 -1.96; N 2.71 -0.02 -0.05; N -2.97 -0.02 -0.06; N -0.13 2.82 1.69; N -0.14 -2.88 1.68; N -0.09 -0.04 -3.43; Mo 1.38 0.02 3.19", "strain energy of the fixed cell, eV": 0.23}}}, "compared": {"Mo-rich": {"lowest of these sites": {"r²SCAN": "Mo site", "PBEsol": "Mo site", "RPBE": "Mo site", "optB86b-vdW": "Mo site"}, "each route's highest saddle over the guest on its lowest site, or in a pair with a vacancy where that lies lower, eV": {"as an interstitial": {"r²SCAN": 6.85, "PBEsol": 6.36, "RPBE": 6.54, "optB86b-vdW": 6.26}, "by Mo vacancies": {"r²SCAN": 3.06, "PBEsol": 3.29, "RPBE": 2.85, "optB86b-vdW": 3.13}}, "such a pair's depth under the lowest site, with its vacancy paid for and with no clusters, eV": {"on Mo sites": {"r²SCAN": 0.51, "PBEsol": -0.07, "RPBE": 0.72, "optB86b-vdW": 0.14}}, "lowest of these routes": {"r²SCAN": "by Mo vacancies", "PBEsol": "by Mo vacancies", "RPBE": "by Mo vacancies", "optB86b-vdW": "by Mo vacancies"}}, "N-rich": {"lowest of these sites": {"r²SCAN": "Mo site", "PBEsol": "Mo site", "RPBE": "Mo site", "optB86b-vdW": "Mo site"}, "each route's highest saddle over the guest on its lowest site, or in a pair with a vacancy where that lies lower, eV": {"as an interstitial": {"r²SCAN": 8.9, "PBEsol": 8.44, "RPBE": 7.42, "optB86b-vdW": 8.41}, "by Mo vacancies": {"r²SCAN": 3.06, "PBEsol": 3.22, "RPBE": 2.85, "optB86b-vdW": 3.13}}, "such a pair's depth under the lowest site, with its vacancy paid for and with no clusters, eV": {"on Mo sites": {"r²SCAN": 1.54, "PBEsol": 1.0, "RPBE": 1.16, "optB86b-vdW": 1.21}}, "lowest of these routes": {"r²SCAN": "by Mo vacancies", "PBEsol": "by Mo vacancies", "RPBE": "by Mo vacancies", "optB86b-vdW": "by Mo vacancies"}}}, "notes_on_the_results": {"doubts": ["With the quicker settings the perfect supercell distorts by itself, and gains 0.07 eV. Its defects may distort it differently, so their energies are uncertain by about that much.", "The route as an interstitial has doubts, which its own record lists.", "The route by Mo vacancies has doubts, which its own record lists."]}, "run_times": ["r²SCAN relaxation of the perfect supercell, in our DFT code (96 atoms): 48 s on 16 vCPUs (AMD EPYC).", "r²SCAN single points at the full cutoff, on the fine mesh with a search for lower electronic states, and on the coarse mesh, in our DFT code, 7 runs (96 to 97 atoms): 607 to 1,291 s each on 16 vCPUs (AMD EPYC, Intel Xeon).", "single points in PBEsol, RPBE, optB86b-vdW, in our DFT code, 4 runs (96 to 97 atoms): 63 to 482 s each on 8 vCPUs (AMD EPYC).", "relaxations of a reference crystal or molecule in each functional, in our DFT code, 8 runs (1 to 8 atoms): 6 to 66 s each on 8 vCPUs (AMD EPYC).", "a search for single sites' forms with the learned potential PET-OMat-S 1.0, which only proposes structures, 2 runs (96 atoms): 35 to 49 s each on 4 vCPUs (AMD EPYC).", "r²SCAN relaxations of one site, in our DFT code, 2 runs (96 atoms): 96 to 122 s each on 8 vCPUs (AMD EPYC, Intel Xeon).", "a search for forms and paths with the learned potential PET-OMat-S 1.0, which only proposes structures (97 atoms): 1,303 s on 8 vCPUs (AMD EPYC).", "a stretch of the search for the lowest path, which is many r²SCAN relaxations and elastic bands, in our DFT code, 5 runs (97 atoms): 1,561 to 4,923 s each on 16 vCPUs (AMD EPYC, Intel Xeon).", "single points in HSE06, in our DFT code (97 atoms): 38 s on one H100."]}